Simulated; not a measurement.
{"formula": "Fe4Ni15Cu", "space_group": "P4/mmm", "property": "magnetocrystalline anisotropy and orbital moments", "method": {"name": "r²SCAN with spin–orbit coupling, in the projected form, by second variation, summed by tetrahedra", "program": "dft", "known_error": "On 20 ferromagnetic metals in our tests, given their measured structures and orders, it had the measured easy direction for 16 and the anisotropy constant within a factor of two for 10, but another order can reverse its sign. r²SCAN has no unique form for spins that can tilt. On 60 random magnets with small cells, in the DFT code but with smearing, older PAW data and coarser k-meshes, the spin–orbit part in its multicollinear form, which we trust less, differed from the projected form's by a median of 21%, and had the other sign for 6. In the projected form, second variation came within 10% of self-consistent runs for 56 of the 58 of those that had both."}, "notes": ["The anisotropy is for 0 K, and includes the dipolar energy. We haven't tested the orbital moments against measurements.", "An element's sites are numbered as they come in the structure.", "The remaining notes are on the crystal's structure and ground state.", "r²SCAN puts the magnetic metals Cr, Fe and Co too low in energy beside many of their compounds, so one that has been made can seem unstable, most of all where that element is among its competing phases.", "r²SCAN can give a metal moments that are too large, or that the real one lacks, and can choose the wrong order."], "values": {"anisotropy_constant_MJ_per_m3": -0.19, "anisotropy_energy_meV_per_magnetic_atom": -0.014, "easy_plane_at_right_angles_to": "c", "direction_is_clear_of_the_k_point_error": true, "field_that_turns_it_out_of_the_plane_T": 0.39, "spin_magnetisation_T": 1.24, "orbital_moments_μB": {"spins along c": {"Fe1": 0.053, "Fe2": 0.051, "Ni1": 0.056, "Ni2": 0.044, "Ni3": 0.041, "Ni4": 0.044, "Ni5": 0.042, "Ni6": 0.044}, "spins along a": {"Fe1": 0.051, "Fe2": 0.052, "Ni1": 0.049, "Ni2": 0.044, "Ni3": 0.041, "Ni4": 0.044, "Ni5": 0.044, "Ni6": 0.044}}}, "structure": {"cell": {"a": 3.511, "c": 17.534}, "sites": [["Fe", "2g", 0, 0, 0.1979], ["Fe", "2g", 0, 0, 0.3996], ["Ni", "1c", 0.5, 0.5, 0], ["Ni", "2e", 0, 0.5, 0.5], ["Ni", "2h", 0.5, 0.5, 0.2002], ["Ni", "2h", 0.5, 0.5, 0.3999], ["Ni", "4i", 0, 0.5, 0.1006], ["Ni", "4i", 0, 0.5, 0.2997], ["Cu", "1a", 0, 0, 0]], "relaxed_in": "r²SCAN", "starting_structure": "a calculated one from the Alexandria database"}, "ground_state": {"method": "r²SCAN", "program": "dft", "energy_above_hull_meV_per_atom": 8, "magnetic_order": "ferromagnetic"}, "notes_on_the_results": {"notes": ["Spin–orbit coupling is added to the collinear state by second variation. In r²SCAN the spin moments within atomic spheres are Fe1 3.15, Fe2 3.19, Ni1 0.70, Ni2 0.82, Ni3 0.80, Ni4 0.81, Ni5 0.73, Ni6 0.82 μB. The magnetic atoms are taken to be those of Fe1, Fe2, Ni1, Ni2, Ni3, Ni4, Ni5 and Ni6.", "The spins lie in the plane at right angles to c. Along c they cost 0.0138 meV per magnetic atom more, so K = −0.194 MJ/m³, to within about 0.019 from the k-points and how they are summed.", "In meV per magnetic atom, the energy along a less that along c is made of −0.0114 from spin–orbit coupling in second variation with smearing, +0.0016 from removing the smearing and −0.0040 from the dipolar fields between the atoms (without a sample's shape). Half the change in each element's spin–orbit energy is Fe +0.0000, Ni −0.0102, Cu −0.0011. That splits what two elements cause together equally between them, and would add up to the first part if second order were exact.", "Orbital moments are means over a site's atoms, projected on orthogonalised (Löwdin) atomic orbitals, in second variation, and positive where parallel to the atom's spin.", "As a magnet it has no easy axis, and so no magnetic hardness.", "The dipolar part is summed over the spin density of the run without spin–orbit coupling. It leaves out each atom's field on itself, taking an atom to be all the points that lie nearest to it.", "In its projected form, r²SCAN sees the spin density only along the direction that is being tested, so a tilt of the spins away from that direction has no exchange field.", "The finest k-mesh has 2,904 points. The directions' energies are summed on it by tetrahedra, which have no smearing but converge more slowly with the k-mesh. The density, the spin and orbital moments and the elements' shares have a Gaussian smearing of 0.1 eV. The PAW data and the cutoff, of 561 eV, are the defaults of the DFT code."]}, "run_times": {"this_property": ["r²SCAN single point (20 atoms, 363 k-points, spin-polarised): 1.7 min on 8 vCPUs (Intel Xeon).", "NumPy and SciPy, dipolar sum over the spin density: 10 s on 8 vCPUs (Intel Xeon).", "r²SCAN single point with force-theorem magnetic anisotropy, continued from the converged state (20 atoms, 363 k-points, 2,904-point k-mesh for the non-self-consistent bands, spin-polarised): 17 min on 8 vCPUs (Intel Xeon).", "Together these used 2.5 vCPU-hours."]}}